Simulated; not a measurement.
{"material": "amorphous B₀.₇Al₀.₃O₁.₅ on monolayer WS₂", "family": "amorphous insulators on monolayer channels", "design": {"channel": "WS2", "host": "B", "guest": "Al", "share": 0.3, "nitrogen": 0}, "what": "one periodic stack of amorphous B₀.₇Al₀.₃O₁.₅ and monolayer WS₂, with two interfaces", "formula": "Al17W12B39H8O88S24", "method": "A stack is periodic, with one perfect trigonal prismatic sheet of 12 formula units between the two faces of a film of the insulator. The film was melted and quenched alone by the learned potential PET-MAD, with every mass set to 25 u, and four hydrogens on each face, which extra anions balance (two H₂O in an oxide). Restraints kept it within 21 Å, the anions apart, and each hydrogen on an anion near its face. That potential, with D3's dispersion, laid the sheet on the film and set the stack's height. Then r²SCAN+rVV10 relaxed its atoms for up to about eight steps at Γ, and r²SCAN at one other k-point lined up the sheet and the film's middle by the potentials at their atoms. The insulator's edges are medians over 6 cells of the glass alone, which PET-MAD quenched and r²SCAN relaxed. They are from PBE0 with 1/ε∞ of exact exchange, in one snapshot of PET-MAD's zero-point and 300 K vibrations. The sheet is cut from the 2H crystal, as r²SCAN+rVV10 relaxes that. Its edges are the free sheet's in HSE06, each moved as spin–orbit coupling moves r²SCAN's. The code is our DFT code, but for the crystal, the spin–orbit shifts and the glass's ε∞, which are VASP's.", "check_against_measurements": {"summary": "This method failed its check, against 20 barriers for holes by photoemission on MoS₂ and WS₂ of one or more layers. A change of insulator was 1.31 eV off (root mean square), where 0.5 was allowed and predicting no change gives 1.28. The values were 1.0 eV off, and the worst, one each of TiO₂ and ZnO, 2.5 eV. Three changes of channel on silica were 0.95 eV off, against 0.57. Six conduction edges by internal photoemission were from 0.4 eV too low to 1.4 eV too high. These figures are from before hydrogen was tethered to the anions in the melt. The channel's gap, which the barrier for electrons subtracts, is unchecked, as are the density, the permittivity and the bonds.", "properties": {}}, "caveats": ["The barriers rest on the dipoles of the film's faces, which the potential and the assumed amount of hydrogen set, and the standard errors leave that out. The potential feels no long-range field, and nothing keeps a film unpolarised. So a stack's barriers are for the film's middle, between faces whose own can differ by 2 eV. An insulator that is grown on a sheet may meet it quite differently, and its screening of the sheet's gap isn't included.", "A stack has a gap if r²SCAN gives it over 0.3 eV at its one k-point. The others are averaged in, and the mean is unsound if they are the majority.", "By our own rule, a cell is partly crystallised if its cations' strongest Bragg peak is over half a perfect crystal's. Glassy ones have 0.15 to 0.4 of it, and some lie between.", "The hybrid's gaps of these glasses can miss those of real films by about 2 eV either way. Silica's is 9.9 eV against a measured 8.9 (Afanas'ev and Stesmans, 2000).", "The quick quench leaves defects in some films, such as molecules of water, or silicon with under four anions."], "this_stack": {"electron_barrier_ev": 1.828, "hole_barrier_ev": 5.33, "r2scan_gap_at_one_k_point_ev": 2.492}, "mean_of_all_stacks": {"electron_barrier_ev": 2.328, "hole_barrier_ev": 4.826, "percent_with_a_gap": 100.0}, "partly_crystallised": false, "strongest_bragg_peak_of_the_cations": 0.153, "closest_pair_across_without_hydrogen": {"atoms": "S–O", "angstrom": 3.02}, "hydrogens_on_no_anion": 0, "oxygens_with_two_or_more_hydrogens": 1, "quench_ps": 14.7, "structure_from_learned_potential": {"lattice_angstrom": [[10.97, 0.0, 0.0], [-5.485, 9.5, 0.0], [0.0, 0.0, 25.754]], "sites_fractional": [["W", 0.1737, 0.6643, 0.0552], ["S", 0.8413, 0.3304, 0.9957], ["S", 0.8409, 0.3325, 0.1168], ["W", 0.3387, 0.9965, 0.0562], ["S", 0.0068, 0.6644, 0.9945], ["S", 0.0061, 0.6637, 0.1151], ["W", 0.1735, 0.1642, 0.0565], ["S", 0.8403, 0.8315, 0.9948], ["S", 0.8401, 0.8307, 0.1163], ["W", 0.3398, 0.4975, 0.0559], ["S", 0.0071, 0.1643, 0.9956], ["S", 0.0058, 0.1637, 0.117], ["W", 0.5068, 0.8311, 0.0552], ["S", 0.1733, 0.4971, 0.995], ["S", 0.1739, 0.4996, 0.1167], ["W", 0.5067, 0.3319, 0.0567], ["S", 0.1736, 0.9984, 0.9953], ["S", 0.1722, 0.9962, 0.117], ["W", 0.6732, 0.6643, 0.0555], ["S", 0.3404, 0.3303, 0.9957], ["S", 0.3401, 0.3318, 0.1173], ["W", 0.8396, 0.9973, 0.0559], ["S", 0.5063, 0.6637, 0.9947], ["S", 0.5069, 0.6652, 0.1162], ["W", 0.675, 0.1644, 0.0565], ["S", 0.34, 0.8317, 0.9945], ["S", 0.3401, 0.8302, 0.1158], ["W", 0.8401, 0.4974, 0.0553], ["S", 0.5077, 0.1645, 0.9975], ["S", 0.507, 0.1643, 0.117], ["W", 0.0067, 0.8311, 0.0555], ["S", 0.6727, 0.4964, 0.9951], ["S", 0.6749, 0.499, 0.1164], ["W", 0.0077, 0.3314, 0.0563], ["S", 0.6743, 0.9989, 0.995], ["S", 0.6729, 0.9972, 0.1164], ["O", 0.5199, 0.9581, 0.3186], ["O", 0.9246, 0.7071, 0.581], ["B", 0.4976, 0.1411, 0.515], ["O", 0.0473, 0.2407, 0.4977], ["O", 0.4125, 0.5832, 0.5292], ["O", 0.9247, 0.5052, 0.6504], ["Al", 0.2114, 0.6916, 0.7639], ["O", 0.7293, 0.22, 0.4544], ["O", 0.6164, 0.2728, 0.8026], ["B", 0.8376, 0.7084, 0.7298], ["O", 0.2554, 0.501, 0.2506], ["Al", 0.2699, 0.5943, 0.5527], ["O", 0.8947, 0.5552, 0.8617], ["B", 0.0281, 0.9655, 0.3002], ["O", 0.0181, 0.9361, 0.6121], ["B", 0.0453, 0.8418, 0.5874], ["Al", 0.4876, 0.1421, 0.7655], ["O", 0.7218, 0.1857, 0.6292], ["B", 0.4557, 0.6605, 0.4037], ["O", 0.4038, 0.4238, 0.6657], ["O", 0.7847, 0.9216, 0.4582], ["B", 0.3918, 0.5394, 0.2569], ["O", 0.6489, 0.5411, 0.4088], ["O", 0.4694, 0.8424, 0.8506], ["O", 0.8248, 0.1692, 0.8013], ["B", 0.6395, 0.6065, 0.4526], ["O", 0.4169, 0.158, 0.4806], ["O", 0.4568, 0.6558, 0.6534], ["O", 0.9643, 0.4083, 0.7768], ["O", 0.3804, 0.8048, 0.7458], ["O", 0.4794, 0.6135, 0.3599], ["B", 0.5501, 0.0431, 0.362], ["O", 0.0233, 0.0496, 0.3391], ["O", 0.6892, 0.1383, 0.3677], ["O", 0.6351, 0.2723, 0.5266], ["O", 0.2502, 0.4668, 0.6123], ["B", 0.535, 0.8052, 0.2411], ["B", 0.2783, 0.0543, 0.2766], ["O", 0.9933, 0.4082, 0.8679], ["B", 0.3287, 0.0663, 0.6812], ["O", 0.0607, 0.4038, 0.6695], ["B", 0.766, 0.5601, 0.3764], ["B", 0.0967, 0.0193, 0.6533], ["B", 0.6214, 0.2706, 0.8553], ["B", 0.4287, 0.9148, 0.7108], ["O", 0.8615, 0.2771, 0.535], ["O", 0.5007, 0.2861, 0.5956], ["Al", 0.9535, 0.6877, 0.8177], ["B", 0.1072, 0.0976, 0.3816], ["O", 0.4518, 0.3214, 0.3414], ["O", 0.4353, 0.1929, 0.7048], ["O", 0.4443, 0.0215, 0.3936], ["O", 0.1017, 0.4696, 0.5344], ["O", 0.7886, 0.0032, 0.6431], ["O", 0.877, 0.6297, 0.7549], ["B", 0.0753, 0.8489, 0.4705], ["O", 0.8831, 0.5704, 0.3957], ["O", 0.7309, 0.4792, 0.5758], ["B", 0.0482, 0.6543, 0.2365], ["B", 0.1577, 0.5219, 0.2778], ["O", 0.67, 0.9077, 0.2358], ["B", 0.8765, 0.4268, 0.8712], ["O", 0.1822, 0.3982, 0.4248], ["O", 0.1465, 0.9553, 0.291], ["O", 0.1537, 0.7727, 0.2142], ["Al", 0.8382, 0.5996, 0.524], ["B", 0.441, 0.9415, 0.2765], ["O", 0.3414, 0.7452, 0.6018], ["B", 0.5139, 0.6885, 0.5039], ["O", 0.8187, 0.8134, 0.7536], ["O", 0.9133, 0.3157, 0.3921], ["O", 0.1402, 0.7862, 0.801], ["O", 0.7446, 0.3168, 0.8827], ["O", 0.5478, 0.0451, 0.73], ["O", 0.9031, 0.8058, 0.8383], ["B", 0.0551, 0.4593, 0.8202], ["O", 0.3282, 0.0255, 0.792], ["B", 0.9502, 0.5752, 0.4435], ["B", 0.727, 0.9174, 0.5046], ["O", 0.8188, 0.7198, 0.6769], ["O", 0.0517, 0.1434, 0.4231], ["Al", 0.4948, 0.3362, 0.6597], ["Al", 0.2483, 0.7356, 0.447], ["O", 0.1713, 0.867, 0.5726], ["Al", 0.3333, 0.0601, 0.4262], ["O", 0.0834, 0.5858, 0.4309], ["B", 0.783, 0.3108, 0.4965], ["Al", 0.5489, 0.5077, 0.3406], ["B", 0.4374, 0.7651, 0.64], ["O", 0.2028, 0.877, 0.447], ["O", 0.0276, 0.0259, 0.6949], ["O", 0.8261, 0.0171, 0.5389], ["O", 0.3228, 0.9423, 0.6863], ["O", 0.51, 0.8927, 0.6643], ["O", 0.0627, 0.5412, 0.2493], ["O", 0.3801, 0.022, 0.267], ["B", 0.8466, 0.8584, 0.8071], ["B", 0.0442, 0.522, 0.6772], ["O", 0.909, 0.8842, 0.2728], ["B", 0.7957, 0.0392, 0.7862], ["B", 0.1076, 0.3737, 0.6256], ["O", 0.3742, 0.7147, 0.4143], ["B", 0.0132, 0.3292, 0.5353], ["O", 0.4716, 0.0268, 0.5424], ["O", 0.5392, 0.6544, 0.4503], ["O", 0.1854, 0.5643, 0.8106], ["O", 0.2408, 0.0883, 0.6506], ["Al", 0.0812, 0.453, 0.3884], ["O", 0.2225, 0.9361, 0.8742], ["Al", 0.8164, 0.5864, 0.6352], ["O", 0.8555, 0.4671, 0.4849], ["B", 0.3725, 0.5144, 0.6451], ["O", 0.7051, 0.6254, 0.497], ["O", 0.2832, 0.7373, 0.5122], ["B", 0.2363, 0.9216, 0.8225], ["O", 0.7288, 0.5601, 0.3268], ["O", 0.1543, 0.519, 0.3295], ["O", 0.7941, 0.2501, 0.7197], ["O", 0.1245, 0.6324, 0.7048], ["Al", 0.6842, 0.0571, 0.6856], ["O", 0.7613, 0.9963, 0.7354], ["O", 0.3073, 0.1916, 0.2674], ["Al", 0.3251, 0.8696, 0.5593], ["O", 0.5032, 0.6677, 0.2454], ["B", 0.8573, 0.2768, 0.7674], ["Al", 0.8446, 0.9251, 0.6919], ["O", 0.4301, 0.8422, 0.2406], ["O", 0.5939, 0.8221, 0.5213], ["O", 0.4373, 0.4479, 0.2751], ["B", 0.7786, 0.2269, 0.4047], ["O", 0.9238, 0.654, 0.2431], ["O", 0.817, 0.9596, 0.8213], ["O", 0.2255, 0.0979, 0.3898], ["B", 0.1045, 0.2761, 0.4473], ["O", 0.9776, 0.7046, 0.476], ["B", 0.6181, 0.3455, 0.5679], ["O", 0.047, 0.9472, 0.487], ["O", 0.4962, 0.2133, 0.8822], ["Al", 0.9553, 0.0413, 0.4829], ["O", 0.6785, 0.4275, 0.6723], ["Al", 0.8257, 0.1288, 0.5913], ["Al", 0.775, 0.3375, 0.6672], ["O", 0.0196, 0.2658, 0.5923], ["B", 0.3908, 0.3078, 0.2952], ["H", 0.2435, 0.7761, 0.2129], ["H", 0.7416, 0.885, 0.2461], ["H", 0.8579, 0.5885, 0.2684], ["H", 0.9162, 0.8097, 0.2543], ["H", 0.5125, 0.2112, 0.919], ["H", 0.3969, 0.7499, 0.8611], ["H", 0.2971, 0.0288, 0.8844], ["H", 0.4645, 0.8375, 0.8129]]}, "structure_after_r2scan": {"lattice_angstrom": [[10.97, 0.0, 0.0], [-5.485, 9.5, 0.0], [0.0, 0.0, 25.754]], "sites_fractional": [["W", 0.1883, 0.721, 0.0565], ["S", 0.8562, 0.3878, 0.9967], ["S", 0.8564, 0.3888, 0.1184], ["W", 0.3545, 0.0536, 0.0575], ["S", 0.0212, 0.7206, 0.9955], ["S", 0.0216, 0.7211, 0.1171], ["W", 0.1888, 0.221, 0.0576], ["S", 0.8551, 0.8879, 0.9959], ["S", 0.8555, 0.8874, 0.118], ["W", 0.355, 0.5544, 0.057], ["S", 0.0224, 0.221, 0.9964], ["S", 0.0218, 0.2208, 0.1184], ["W", 0.5222, 0.8885, 0.0567], ["S", 0.1884, 0.5537, 0.9958], ["S", 0.1889, 0.5554, 0.1179], ["W", 0.5221, 0.389, 0.058], ["S", 0.1891, 0.0551, 0.9962], ["S", 0.1878, 0.0532, 0.1184], ["W", 0.689, 0.7211, 0.057], ["S", 0.3554, 0.3874, 0.9966], ["S", 0.3549, 0.3885, 0.1186], ["W", 0.8552, 0.0543, 0.0572], ["S", 0.5219, 0.7211, 0.996], ["S", 0.5221, 0.7218, 0.1175], ["W", 0.6901, 0.2211, 0.0578], ["S", 0.3555, 0.8884, 0.9957], ["S", 0.3548, 0.8869, 0.1174], ["W", 0.8551, 0.5545, 0.057], ["S", 0.5231, 0.2221, 0.9984], ["S", 0.5221, 0.2208, 0.1186], ["W", 0.0218, 0.8877, 0.0567], ["S", 0.688, 0.5538, 0.9962], ["S", 0.6895, 0.5555, 0.1185], ["W", 0.0226, 0.3879, 0.0573], ["S", 0.6893, 0.0554, 0.996], ["S", 0.6885, 0.0537, 0.1183], ["O", 0.4877, 0.9692, 0.3171], ["O", 0.9159, 0.6823, 0.5804], ["B", 0.4862, 0.1141, 0.5187], ["O", 0.0379, 0.2142, 0.5005], ["O", 0.4031, 0.5613, 0.5297], ["O", 0.9116, 0.4762, 0.6497], ["Al", 0.1967, 0.6652, 0.763], ["O", 0.7218, 0.1982, 0.4539], ["O", 0.6058, 0.2436, 0.8015], ["B", 0.8321, 0.6865, 0.7301], ["O", 0.2844, 0.5694, 0.2529], ["Al", 0.2579, 0.5685, 0.5527], ["O", 0.8817, 0.5277, 0.8622], ["B", 0.0509, 0.9853, 0.2961], ["O", 0.0064, 0.9126, 0.6104], ["B", 0.0354, 0.8184, 0.5865], ["Al", 0.4729, 0.1138, 0.7657], ["O", 0.7077, 0.1594, 0.629], ["B", 0.4578, 0.6571, 0.4032], ["O", 0.389, 0.3952, 0.6657], ["O", 0.7774, 0.9029, 0.4581], ["B", 0.4154, 0.5862, 0.2555], ["O", 0.64, 0.5264, 0.4067], ["O", 0.5128, 0.9068, 0.8318], ["O", 0.8101, 0.1423, 0.8018], ["B", 0.6301, 0.5868, 0.4516], ["O", 0.3981, 0.1277, 0.4869], ["O", 0.4466, 0.629, 0.6525], ["O", 0.9472, 0.3814, 0.7765], ["O", 0.3648, 0.7781, 0.7433], ["O", 0.4977, 0.6327, 0.3581], ["B", 0.5401, 0.0356, 0.3636], ["O", 0.0439, 0.0606, 0.3381], ["O", 0.683, 0.1242, 0.3659], ["O", 0.6249, 0.2475, 0.5271], ["O", 0.2378, 0.4401, 0.6124], ["B", 0.5694, 0.8491, 0.241], ["B", 0.2996, 0.0902, 0.2631], ["O", 0.983, 0.3834, 0.8671], ["B", 0.3171, 0.0416, 0.6795], ["O", 0.0519, 0.3797, 0.6709], ["B", 0.7577, 0.542, 0.3753], ["B", 0.0852, 0.9974, 0.6516], ["B", 0.6101, 0.2396, 0.8546], ["B", 0.4144, 0.8891, 0.7085], ["O", 0.85, 0.2509, 0.5354], ["O", 0.4894, 0.2627, 0.5951], ["Al", 0.9421, 0.6614, 0.8191], ["B", 0.1196, 0.0928, 0.3826], ["O", 0.4385, 0.3338, 0.3332], ["O", 0.423, 0.1664, 0.7038], ["O", 0.4505, 0.0043, 0.4036], ["O", 0.0895, 0.4441, 0.5351], ["O", 0.7772, 0.9794, 0.6441], ["O", 0.8651, 0.6042, 0.756], ["B", 0.0637, 0.8229, 0.4703], ["O", 0.8678, 0.5388, 0.3956], ["O", 0.7186, 0.4569, 0.5752], ["B", 0.064, 0.6583, 0.2459], ["B", 0.1741, 0.5299, 0.2877], ["O", 0.7048, 0.9513, 0.2438], ["B", 0.8645, 0.3993, 0.8714], ["O", 0.1805, 0.3803, 0.4318], ["O", 0.1729, 0.989, 0.2814], ["O", 0.1745, 0.7574, 0.2184], ["Al", 0.8274, 0.5756, 0.5235], ["B", 0.4531, 0.975, 0.2673], ["O", 0.3271, 0.7167, 0.6024], ["B", 0.5035, 0.6663, 0.5037], ["O", 0.8201, 0.7965, 0.7533], ["O", 0.9113, 0.2881, 0.3943], ["O", 0.1275, 0.7595, 0.8004], ["O", 0.7333, 0.2875, 0.8817], ["O", 0.5319, 0.0187, 0.7282], ["O", 0.8959, 0.7832, 0.839], ["B", 0.0418, 0.4328, 0.8193], ["O", 0.3068, 0.0001, 0.7878], ["B", 0.9392, 0.5484, 0.4425], ["B", 0.7181, 0.8956, 0.5047], ["O", 0.8112, 0.6947, 0.6771], ["O", 0.0571, 0.1257, 0.4259], ["Al", 0.4828, 0.3105, 0.6598], ["Al", 0.2372, 0.7118, 0.4473], ["O", 0.1618, 0.8446, 0.5717], ["Al", 0.3272, 0.0358, 0.4302], ["O", 0.0741, 0.5613, 0.4293], ["B", 0.7741, 0.2866, 0.4966], ["Al", 0.5521, 0.5176, 0.3358], ["B", 0.426, 0.738, 0.6397], ["O", 0.1913, 0.8521, 0.4468], ["O", 0.0171, 0.0076, 0.6928], ["O", 0.8161, 0.9922, 0.5399], ["O", 0.311, 0.9167, 0.6823], ["O", 0.4996, 0.8661, 0.6631], ["O", 0.0673, 0.556, 0.2758], ["O", 0.4033, 0.0616, 0.2516], ["B", 0.8407, 0.8368, 0.8078], ["B", 0.0317, 0.4961, 0.6772], ["O", 0.9279, 0.8975, 0.272], ["B", 0.7768, 0.0104, 0.7878], ["B", 0.0962, 0.3483, 0.6268], ["O", 0.3677, 0.7, 0.4149], ["B", 0.0015, 0.3033, 0.5368], ["O", 0.4653, 0.0006, 0.5457], ["O", 0.5292, 0.6341, 0.4502], ["O", 0.172, 0.5355, 0.8076], ["O", 0.2292, 0.0647, 0.6492], ["Al", 0.0798, 0.4245, 0.3902], ["O", 0.2214, 0.9097, 0.8728], ["Al", 0.8059, 0.5611, 0.6351], ["O", 0.8467, 0.4425, 0.4855], ["B", 0.3604, 0.4873, 0.6449], ["O", 0.6948, 0.6021, 0.4961], ["O", 0.2706, 0.7125, 0.5126], ["B", 0.2243, 0.8968, 0.8207], ["O", 0.7291, 0.5555, 0.3257], ["O", 0.1725, 0.4704, 0.3333], ["O", 0.7806, 0.2212, 0.7193], ["O", 0.1095, 0.609, 0.7038], ["Al", 0.6712, 0.0313, 0.6863], ["O", 0.7434, 0.9669, 0.7366], ["O", 0.3198, 0.2245, 0.2531], ["Al", 0.3144, 0.844, 0.5606], ["O", 0.5345, 0.7096, 0.2457], ["B", 0.8415, 0.249, 0.7678], ["Al", 0.8342, 0.9044, 0.6934], ["O", 0.468, 0.8875, 0.2327], ["O", 0.5846, 0.8, 0.5212], ["O", 0.4452, 0.4794, 0.2695], ["B", 0.7736, 0.2049, 0.4045], ["O", 0.9431, 0.6664, 0.245], ["O", 0.804, 0.9327, 0.8221], ["O", 0.2343, 0.0865, 0.3914], ["B", 0.103, 0.2551, 0.4517], ["O", 0.966, 0.6787, 0.4747], ["B", 0.607, 0.3226, 0.5676], ["O", 0.0346, 0.9194, 0.488], ["O", 0.4841, 0.1809, 0.8808], ["Al", 0.9481, 0.0179, 0.4839], ["O", 0.6667, 0.4022, 0.6718], ["Al", 0.8125, 0.1028, 0.5921], ["Al", 0.7609, 0.3102, 0.6675], ["O", 0.0063, 0.2409, 0.5938], ["B", 0.3909, 0.3346, 0.2852], ["H", 0.2589, 0.7503, 0.2188], ["H", 0.7724, 0.9215, 0.2523], ["H", 0.8701, 0.6014, 0.2684], ["H", 0.9358, 0.826, 0.2516], ["H", 0.5003, 0.1928, 0.918], ["H", 0.4869, 0.8455, 0.8615], ["H", 0.2949, 0.0033, 0.8828], ["H", 0.4651, 0.8451, 0.8024]]}, "definitions": "The barrier for holes is the channel's valence edge less the insulator's, and that for electrons is the insulator's conduction edge less the channel's. By our own rule, the glass's valence edge passes over one filled level for every 20 anions, which in oxides usually puts it 0.2 to 0.7 eV under the highest, and with nitrogen can put it further. Its conduction edge passes over up to as many empty levels that are spread over fewer than ten atoms.", "run_times": ["r²SCAN and HSE06 on the channel in our DFT code, 2 runs (3 to 12 atoms): 22 to 28 s each on 16 vCPUs (AMD EPYC, Intel Xeon).", "melt, quench and vibrations of the glass with PET-MAD, 6 runs (125 atoms): 2,327 to 3,425 s each on 4 vCPUs (AMD EPYC).", "r²SCAN relaxation of the glass in our DFT code, 6 runs (125 atoms): 206 to 721 s each on 16 vCPUs (AMD EPYC, Intel Xeon).", "levels of the glass in our DFT code, once with HSE06 and twice with dielectric-dependent PBE0, 6 runs (125 atoms): 221 to 334 s each on 16 vCPUs (AMD EPYC).", "melt and quench of the film with PET-MAD, 16 runs (152 atoms): 1,236 to 3,386 s each on 4 vCPUs (AMD EPYC, Intel Xeon).", "relaxation of the sheet on the film with PET-MAD and D3, 16 runs (188 atoms): 321 to 999 s each on 4 vCPUs (AMD EPYC, Intel Xeon).", "r²SCAN+rVV10 relaxation of the stack in our DFT code, 16 runs (188 atoms): 51 to 105 s each on 16 vCPUs (AMD EPYC)."]}